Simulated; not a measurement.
{"material": "amorphous TiZrO₄ on Si", "family": "amorphous insulators on silicon, germanium and other cubic channels", "design": {"channel": "Si", "host": "Ti", "guest": "Zr", "share": 0.5, "nitrogen": 0}, "what": "one periodic stack of amorphous TiZrO₄ and Si(001), with two interfaces", "formula": "Ti19Zr19O92Si88", "method": "A stack is periodic, with two abrupt interfaces on Si(001), and has no native oxide, interlayer, hydrogen or fixed charge. The insulator has just enough extra anions to take the electrons of the faces' cut bonds. The insulator was melted and quenched between the faces by the learned potential PET-MAD, with every mass set to 25 u, under restraints that keep the channel whole, its back bonds free of anions, the anions apart and the film unpolarised. Then r²SCAN relaxed it for up to about eight steps at one k-point, with the channel's inner planes held, and lined up the two sides by the potentials at their atoms. The insulator's edges are medians over 6 cells of the glass alone, which PET-MAD quenched and r²SCAN relaxed. They are from PBE0 with 1/ε∞ of exact exchange, in one snapshot of PET-MAD's zero-point and 300 K vibrations. The channel's edges are HSE06's at r²SCAN's lattice, with the valence edge raised as spin–orbit coupling raises r²SCAN's. The code is our DFT code, but for the channel's lattice and spin–orbit shift and the glass's ε∞, which are VASP's.", "check_against_measurements": {"summary": "This method failed its check, against internal photoemission from one group on 12 channels and photoemission from seven groups on silicon. Between channels, a change in the insulator's conduction edge over the channel's valence edge was 0.68 eV off (root mean square), where 0.5 was allowed and predicting no change gives 0.70. A change of insulator was 0.69 eV off for electrons, against 0.64, and 0.87 for holes, against 0.92. Without silica, both were about twice as far off as predicting no change. Against internal photoemission, the conduction edges of insulators other than silica lay 0.5 eV too low on silicon, on average, and 0.5 eV too high on germanium. Barriers for holes were 0.7 eV too high on average, and Al₂O₃'s and HfO₂'s on silicon 0.9 to 2.3 eV too high. Nine of the alloy channels weren't compared, SiGe among them. The channel's gap, which the barrier for electrons subtracts, is unchecked, as are the density, the permittivity and the bonds.", "properties": {}}, "caveats": ["The potential feels no long-range field, and it sets where the ions near the interface end up, and so the interface's dipole. Melting eight pairs again in r²SCAN moved their mean barriers by up to 0.7 eV, and the standard errors leave that out.", "A stack has a gap if r²SCAN gives it over 0.3 eV at its one k-point. The others are averaged in, and the mean is unsound if they are the majority.", "By our own rule, a cell is partly crystallised if its cations' strongest Bragg peak is over half a perfect crystal's. Glassy ones have 0.15 to 0.4 of it, and some lie between.", "The hybrid's gaps of these glasses can miss those of real films by about 2 eV either way. Silica's is 9.9 eV against a measured 8.9 (Afanas'ev and Stesmans, 2000)."], "against_photoemission": "This very pair wasn't compared. In the check's TiO₂ on Si, the barrier for holes is 1.13 eV above one group's measured value. In the check's ZrO₂ on Si, the insulator's conduction edge over the channel's valence edge is 0.57 eV below the median of 3 series of measurements (whose values span 1.0 eV), and the barrier for holes is 0.30 eV above the median of 3 series of measurements (whose values span 0.6 eV). This design may miss by another amount.", "this_stack": {"electron_barrier_ev": 0.515, "hole_barrier_ev": 3.405, "r2scan_gap_at_one_k_point_ev": 0.349}, "mean_of_all_stacks": {"electron_barrier_ev": 0.353, "hole_barrier_ev": 3.566, "percent_with_a_gap": 70.0}, "partly_crystallised": false, "strongest_bragg_peak_of_the_cations": 0.24, "mean_atom_of_the_channel_faces": {"bonds_to_insulator_anions": 2.0, "bonds_to_insulator_cations": 0.0, "bonds_along_the_face": 0.0, "share_with_under_four_bonds": 0.0}, "largest_force_left_ev_angstrom": 0.061, "quench_ps": 13.8, "structure_from_learned_potential": {"lattice_angstrom": [[10.88, 0.0, 0.0], [0.0, 10.88, 0.0], [0.0, 0.0, 30.118]], "sites_fractional": [["Si", 0.9853, 0.9799, 0.4485], ["Si", 0.2574, 0.2854, 0.4558], ["Si", 0.0259, 0.5408, 0.4511], ["Si", 0.2261, 0.7532, 0.4537], ["Si", 0.5366, 0.0284, 0.4529], ["Si", 0.7484, 0.2269, 0.4508], ["Si", 0.4895, 0.4698, 0.4548], ["Si", 0.7751, 0.78, 0.4577], ["Si", 0.1242, 0.3872, 0.4071], ["Si", 0.3726, 0.1302, 0.4132], ["Si", 0.1236, 0.8755, 0.4024], ["Si", 0.3828, 0.6335, 0.4146], ["Si", 0.6318, 0.371, 0.4076], ["Si", 0.8783, 0.1205, 0.4033], ["Si", 0.6341, 0.8809, 0.4079], ["Si", 0.8734, 0.6358, 0.4085], ["Si", 0.0033, 0.2544, 0.362], ["Si", 0.2547, 0.0058, 0.3629], ["Si", 0.9977, 0.7499, 0.3598], ["Si", 0.2575, 0.5088, 0.3636], ["Si", 0.4988, 0.2489, 0.3631], ["Si", 0.752, 0.9992, 0.3594], ["Si", 0.5032, 0.7526, 0.3646], ["Si", 0.7521, 0.5028, 0.3632], ["Si", 0.125, 0.125, 0.3161], ["Si", 0.375, 0.375, 0.3161], ["Si", 0.125, 0.625, 0.3161], ["Si", 0.375, 0.875, 0.3161], ["Si", 0.625, 0.125, 0.3161], ["Si", 0.875, 0.375, 0.3161], ["Si", 0.625, 0.625, 0.3161], ["Si", 0.875, 0.875, 0.3161], ["Si", 0.0, 0.0, 0.2709], ["Si", 0.25, 0.25, 0.2709], ["Si", 0.0, 0.5, 0.2709], ["Si", 0.25, 0.75, 0.2709], ["Si", 0.5, 0.0, 0.2709], ["Si", 0.75, 0.25, 0.2709], ["Si", 0.5, 0.5, 0.2709], ["Si", 0.75, 0.75, 0.2709], ["Si", 0.125, 0.375, 0.2258], ["Si", 0.375, 0.125, 0.2258], ["Si", 0.125, 0.875, 0.2258], ["Si", 0.375, 0.625, 0.2258], ["Si", 0.625, 0.375, 0.2258], ["Si", 0.875, 0.125, 0.2258], ["Si", 0.625, 0.875, 0.2258], ["Si", 0.875, 0.625, 0.2258], ["Si", 0.0, 0.25, 0.1806], ["Si", 0.25, 0.0, 0.1806], ["Si", 0.0, 0.75, 0.1806], ["Si", 0.25, 0.5, 0.1806], ["Si", 0.5, 0.25, 0.1806], ["Si", 0.75, 0.0, 0.1806], ["Si", 0.5, 0.75, 0.1806], ["Si", 0.75, 0.5, 0.1806], ["Si", 0.125, 0.125, 0.1355], ["Si", 0.375, 0.375, 0.1355], ["Si", 0.125, 0.625, 0.1355], ["Si", 0.375, 0.875, 0.1355], ["Si", 0.625, 0.125, 0.1355], ["Si", 0.875, 0.375, 0.1355], ["Si", 0.625, 0.625, 0.1355], ["Si", 0.875, 0.875, 0.1355], ["Si", 1.0, 0.9973, 0.0898], ["Si", 0.25, 0.2487, 0.091], ["Si", 0.0006, 0.4992, 0.0886], ["Si", 0.2491, 0.7492, 0.088], ["Si", 0.4997, 0.0013, 0.0898], ["Si", 0.7503, 0.2502, 0.0879], ["Si", 0.4983, 0.5017, 0.0899], ["Si", 0.7521, 0.7502, 0.0909], ["Si", 0.1262, 0.3694, 0.0445], ["Si", 0.3729, 0.1247, 0.045], ["Si", 0.1191, 0.8703, 0.0424], ["Si", 0.373, 0.6222, 0.042], ["Si", 0.622, 0.3787, 0.0437], ["Si", 0.8759, 0.1193, 0.0431], ["Si", 0.6304, 0.8786, 0.0463], ["Si", 0.8787, 0.631, 0.0443], ["Si", 0.0264, 0.2186, 0.9997], ["Si", 0.2316, 0.0125, 0.0003], ["Si", 0.9777, 0.7681, 0.9925], ["Si", 0.2658, 0.4724, 0.9976], ["Si", 0.4761, 0.2697, 0.0], ["Si", 0.7685, 0.978, 0.9964], ["Si", 0.5234, 0.7373, 0.0031], ["Si", 0.7325, 0.5272, 0.0019], ["O", 0.3239, 0.072, 0.5329], ["O", 0.098, 0.8362, 0.7691], ["Ti", 0.7482, 0.0726, 0.7156], ["Zr", 0.4659, 0.1895, 0.7547], ["O", 0.4069, 0.3585, 0.5586], ["O", 0.36, 0.17, 0.617], ["Ti", 0.5742, 0.4066, 0.5582], ["O", 0.3894, 0.66, 0.659], ["O", 0.6354, 0.6396, 0.9838], ["O", 0.8429, 0.1446, 0.7627], ["O", 0.5306, 0.2018, 0.9577], ["O", 0.6241, 0.2673, 0.5886], ["Ti", 0.796, 0.7691, 0.8186], ["Zr", 0.8631, 0.3603, 0.9128], ["O", 0.0433, 0.8601, 0.5621], ["O", 0.8282, 0.9243, 0.7133], ["O", 0.8464, 0.264, 0.49], ["O", 0.3658, 0.424, 0.6626], ["Zr", 0.343, 0.5061, 0.6011], ["O", 0.2906, 0.1377, 0.7273], ["Zr", 0.356, 0.66, 0.8351], ["O", 0.8895, 0.7436, 0.6742], ["O", 0.5594, 0.3318, 0.7815], ["O", 0.0542, 0.0584, 0.7164], ["Zr", 0.608, 0.6835, 0.9088], ["O", 0.5982, 0.0579, 0.7435], ["Zr", 0.2152, 0.4006, 0.8002], ["O", 0.2577, 0.6352, 0.5679], ["O", 0.4722, 0.0113, 0.895], ["O", 0.4711, 0.5737, 0.731], ["Zr", 0.2892, 0.5543, 0.7077], ["O", 0.9363, 0.8898, 0.8405], ["Ti", 0.0676, 0.4286, 0.6287], ["Zr", 0.571, 0.3829, 0.859], ["O", 0.1861, 0.2689, 0.5043], ["O", 0.5219, 0.998, 0.5881], ["O", 0.5015, 0.9478, 0.4955], ["O", 0.2522, 0.5912, 0.7773], ["Zr", 0.884, 0.5907, 0.7101], ["O", 0.1297, 0.6417, 0.4669], ["O", 0.7953, 0.4797, 0.9568], ["Zr", 0.2934, 0.259, 0.6719], ["O", 0.3976, 0.7885, 0.7893], ["O", 0.9636, 0.49, 0.8813], ["O", 0.7268, 0.0869, 0.8663], ["O", 0.0295, 0.7097, 0.9469], ["Ti", 0.7577, 0.8565, 0.6541], ["Zr", 0.656, 0.6902, 0.5665], ["O", 0.2584, 0.9531, 0.8611], ["O", 0.7307, 0.921, 0.8029], ["O", 0.0508, 0.4894, 0.8026], ["O", 0.9002, 0.67, 0.7786], ["O", 0.6951, 0.5799, 0.7107], ["O", 0.1265, 0.8298, 0.6628], ["O", 0.5655, 0.8176, 0.712], ["O", 0.9222, 0.9612, 0.6385], ["O", 0.9265, 0.4458, 0.6691], ["Ti", 0.1456, 0.1306, 0.7629], ["O", 0.5322, 0.5355, 0.5936], ["O", 0.8003, 0.2043, 0.6817], ["O", 0.8575, 0.4169, 0.7533], ["O", 0.8696, 0.8715, 0.9822], ["Zr", 0.1452, 0.7351, 0.6025], ["O", 0.1018, 0.3007, 0.6727], ["O", 0.0761, 0.2784, 0.7643], ["O", 0.6732, 0.0084, 0.6575], ["O", 0.2062, 0.3572, 0.5995], ["Zr", 0.8584, 0.067, 0.8233], ["Zr", 0.5554, 0.1393, 0.6277], ["O", 0.7448, 0.5141, 0.5615], ["O", 0.7274, 0.7274, 0.5047], ["O", 0.3733, 0.3725, 0.9854], ["Zr", 0.991, 0.2086, 0.5284], ["O", 0.6376, 0.1346, 0.4684], ["O", 0.7601, 0.7229, 0.8747], ["O", 0.2873, 0.9427, 0.9571], ["O", 0.492, 0.7912, 0.9535], ["O", 0.6538, 0.7222, 0.6377], ["O", 0.243, 0.8511, 0.4946], ["O", 0.1953, 0.5147, 0.9533], ["O", 0.9013, 0.2726, 0.8438], ["O", 0.7035, 0.0316, 0.9523], ["O", 0.2801, 0.2131, 0.8116], ["O", 0.1266, 0.1245, 0.57], ["O", 0.4488, 0.0369, 0.8011], ["Ti", 0.5443, 0.6735, 0.6846], ["O", 0.7737, 0.8424, 0.5871], ["Ti", 0.8966, 0.4188, 0.8158], ["O", 0.8742, 0.0915, 0.5559], ["O", 0.9654, 0.4935, 0.4975], ["Ti", 0.0817, 0.6598, 0.7791], ["Ti", 0.0062, 0.9084, 0.6907], ["O", 0.7321, 0.4649, 0.8283], ["Zr", 0.5525, 0.8726, 0.776], ["O", 0.5513, 0.5171, 0.904], ["Ti", 0.9093, 0.4969, 0.5538], ["Ti", 0.6107, 0.1218, 0.9103], ["Zr", 0.937, 0.2863, 0.7121], ["Ti", 0.102, 0.8908, 0.8267], ["O", 0.6523, 0.7044, 0.7914], ["O", 0.0683, 0.0605, 0.812], ["O", 0.5635, 0.481, 0.5015], ["O", 0.247, 0.4976, 0.8577], ["Zr", 0.6157, 0.5191, 0.77], ["O", 0.9702, 0.3516, 0.5769], ["O", 0.3724, 0.3787, 0.4644], ["O", 0.174, 0.5573, 0.6449], ["O", 0.6926, 0.2954, 0.9009], ["O", 0.2948, 0.3827, 0.7386], ["O", 0.9664, 0.2667, 0.9535], ["O", 0.2683, 0.8831, 0.5802], ["Ti", 0.4343, 0.9131, 0.5499], ["Ti", 0.9041, 0.945, 0.5787], ["O", 0.9996, 0.5925, 0.5901], ["O", 0.1313, 0.1177, 0.985], ["Ti", 0.3723, 0.091, 0.8492], ["O", 0.0803, 0.6032, 0.7217], ["O", 0.476, 0.2265, 0.8671], ["Zr", 0.1192, 0.5985, 0.9013], ["O", 0.4903, 0.7689, 0.8694], ["O", 0.4822, 0.5281, 0.8206], ["O", 0.0541, 0.0456, 0.4914], ["O", 0.1216, 0.7173, 0.8414], ["O", 0.488, 0.2145, 0.688], ["Ti", 0.1823, 0.9686, 0.5371], ["O", 0.2817, 0.7214, 0.9003], ["Ti", 0.3627, 0.8673, 0.9098], ["O", 0.4959, 0.7591, 0.5548], ["O", 0.8836, 0.8829, 0.4697], ["Ti", 0.2778, 0.2165, 0.5621]]}, "structure_after_r2scan": {"lattice_angstrom": [[10.88, 0.0, 0.0], [0.0, 10.88, 0.0], [0.0, 0.0, 30.118]], "sites_fractional": [["Si", 0.9826, 0.9789, 0.4476], ["Si", 0.2581, 0.2848, 0.4546], ["Si", 0.0255, 0.539, 0.4502], ["Si", 0.2237, 0.7501, 0.4518], ["Si", 0.5341, 0.0277, 0.452], ["Si", 0.7458, 0.2241, 0.4499], ["Si", 0.4886, 0.4693, 0.4543], ["Si", 0.7733, 0.7796, 0.4567], ["Si", 0.1234, 0.386, 0.4068], ["Si", 0.3712, 0.1292, 0.4131], ["Si", 0.1217, 0.875, 0.4019], ["Si", 0.3829, 0.633, 0.4146], ["Si", 0.6309, 0.3712, 0.4077], ["Si", 0.8774, 0.1204, 0.4029], ["Si", 0.6322, 0.8804, 0.4078], ["Si", 0.8718, 0.6344, 0.4087], ["Si", 0.0028, 0.2538, 0.3615], ["Si", 0.2539, 0.005, 0.3625], ["Si", 0.9961, 0.7485, 0.3595], ["Si", 0.2573, 0.5083, 0.3633], ["Si", 0.4985, 0.2483, 0.3629], ["Si", 0.7512, 0.9981, 0.3591], ["Si", 0.5027, 0.7522, 0.364], ["Si", 0.7514, 0.5019, 0.3628], ["Si", 0.125, 0.125, 0.3161], ["Si", 0.375, 0.375, 0.3161], ["Si", 0.125, 0.625, 0.3161], ["Si", 0.375, 0.875, 0.3161], ["Si", 0.625, 0.125, 0.3161], ["Si", 0.875, 0.375, 0.3161], ["Si", 0.625, 0.625, 0.3161], ["Si", 0.875, 0.875, 0.3161], ["Si", 0.0, 0.0, 0.2709], ["Si", 0.25, 0.25, 0.2709], ["Si", 0.0, 0.5, 0.2709], ["Si", 0.25, 0.75, 0.2709], ["Si", 0.5, 0.0, 0.2709], ["Si", 0.75, 0.25, 0.2709], ["Si", 0.5, 0.5, 0.2709], ["Si", 0.75, 0.75, 0.2709], ["Si", 0.125, 0.375, 0.2258], ["Si", 0.375, 0.125, 0.2258], ["Si", 0.125, 0.875, 0.2258], ["Si", 0.375, 0.625, 0.2258], ["Si", 0.625, 0.375, 0.2258], ["Si", 0.875, 0.125, 0.2258], ["Si", 0.625, 0.875, 0.2258], ["Si", 0.875, 0.625, 0.2258], ["Si", 0.0, 0.25, 0.1806], ["Si", 0.25, 0.0, 0.1806], ["Si", 0.0, 0.75, 0.1806], ["Si", 0.25, 0.5, 0.1806], ["Si", 0.5, 0.25, 0.1806], ["Si", 0.75, 0.0, 0.1806], ["Si", 0.5, 0.75, 0.1806], ["Si", 0.75, 0.5, 0.1806], ["Si", 0.125, 0.125, 0.1355], ["Si", 0.375, 0.375, 0.1355], ["Si", 0.125, 0.625, 0.1355], ["Si", 0.375, 0.875, 0.1355], ["Si", 0.625, 0.125, 0.1355], ["Si", 0.875, 0.375, 0.1355], ["Si", 0.625, 0.625, 0.1355], ["Si", 0.875, 0.875, 0.1355], ["Si", 0.9992, 0.9971, 0.0898], ["Si", 0.2496, 0.2479, 0.091], ["Si", 0.0004, 0.4988, 0.0888], ["Si", 0.2481, 0.7491, 0.0882], ["Si", 0.4997, 0.0009, 0.09], ["Si", 0.7504, 0.2494, 0.088], ["Si", 0.4984, 0.5005, 0.0897], ["Si", 0.7519, 0.7498, 0.0908], ["Si", 0.1234, 0.3671, 0.0445], ["Si", 0.3712, 0.122, 0.045], ["Si", 0.117, 0.8688, 0.0424], ["Si", 0.3692, 0.6195, 0.0421], ["Si", 0.6204, 0.3747, 0.0432], ["Si", 0.8739, 0.1177, 0.0427], ["Si", 0.6286, 0.8775, 0.046], ["Si", 0.8771, 0.6286, 0.044], ["Si", 0.0254, 0.216, 0.9998], ["Si", 0.2284, 0.0115, 0.0008], ["Si", 0.9746, 0.7666, 0.9932], ["Si", 0.2639, 0.4673, 0.9982], ["Si", 0.4724, 0.2667, 0.0003], ["Si", 0.7677, 0.9747, 0.9965], ["Si", 0.5199, 0.7344, 0.0044], ["Si", 0.7296, 0.5247, 0.0025], ["O", 0.3244, 0.0678, 0.5323], ["O", 0.092, 0.8274, 0.7688], ["Ti", 0.7443, 0.0654, 0.7163], ["Zr", 0.4593, 0.1809, 0.7552], ["O", 0.4047, 0.3553, 0.5583], ["O", 0.3613, 0.1641, 0.6164], ["Ti", 0.5713, 0.4036, 0.558], ["O", 0.3847, 0.6516, 0.658], ["O", 0.6307, 0.6364, 0.9844], ["O", 0.8396, 0.1365, 0.7631], ["O", 0.5227, 0.1958, 0.9573], ["O", 0.6203, 0.2657, 0.59], ["Ti", 0.7904, 0.7594, 0.8187], ["Zr", 0.8571, 0.3577, 0.9139], ["O", 0.0438, 0.8603, 0.5614], ["O", 0.8255, 0.9178, 0.7132], ["O", 0.8438, 0.2587, 0.4899], ["O", 0.3638, 0.4169, 0.6629], ["Zr", 0.3418, 0.5001, 0.6016], ["O", 0.2863, 0.1299, 0.726], ["Zr", 0.3502, 0.6529, 0.8365], ["O", 0.886, 0.7368, 0.6753], ["O", 0.5537, 0.3245, 0.7808], ["O", 0.0527, 0.0455, 0.7166], ["Zr", 0.6046, 0.6751, 0.9105], ["O", 0.5941, 0.0505, 0.7438], ["Zr", 0.2125, 0.3915, 0.8004], ["O", 0.2559, 0.6269, 0.5679], ["O", 0.4685, 0.0025, 0.8948], ["O", 0.4654, 0.5679, 0.7305], ["Zr", 0.2847, 0.5474, 0.7074], ["O", 0.9325, 0.8817, 0.8406], ["Ti", 0.0648, 0.415, 0.6298], ["Zr", 0.5651, 0.3759, 0.8595], ["O", 0.1882, 0.2657, 0.5037], ["O", 0.5245, 0.9957, 0.5868], ["O", 0.4992, 0.9446, 0.4946], ["O", 0.2485, 0.5845, 0.7772], ["Zr", 0.8791, 0.5828, 0.711], ["O", 0.1276, 0.6406, 0.4669], ["O", 0.7887, 0.4812, 0.9556], ["Zr", 0.2909, 0.2518, 0.6708], ["O", 0.392, 0.7818, 0.7909], ["O", 0.9559, 0.4863, 0.8801], ["O", 0.7206, 0.0827, 0.8653], ["O", 0.0262, 0.7062, 0.9473], ["Ti", 0.758, 0.8512, 0.6533], ["Zr", 0.6563, 0.6881, 0.5656], ["O", 0.255, 0.9451, 0.8609], ["O", 0.7276, 0.9125, 0.8026], ["O", 0.0482, 0.4801, 0.8013], ["O", 0.8964, 0.6607, 0.7795], ["O", 0.6898, 0.5744, 0.7111], ["O", 0.1238, 0.8183, 0.6628], ["O", 0.5514, 0.8102, 0.7128], ["O", 0.9238, 0.9538, 0.6391], ["O", 0.9247, 0.4395, 0.6699], ["Ti", 0.1431, 0.1203, 0.7623], ["O", 0.5304, 0.5322, 0.5931], ["O", 0.7954, 0.1983, 0.6827], ["O", 0.854, 0.4117, 0.7539], ["O", 0.868, 0.8695, 0.9805], ["Zr", 0.1436, 0.7305, 0.6012], ["O", 0.096, 0.2895, 0.6728], ["O", 0.0731, 0.2676, 0.7641], ["O", 0.6713, 0.0007, 0.6579], ["O", 0.2075, 0.345, 0.6019], ["Zr", 0.8526, 0.0581, 0.824], ["Zr", 0.5545, 0.1348, 0.6278], ["O", 0.7456, 0.5135, 0.5615], ["O", 0.7258, 0.7262, 0.504], ["O", 0.3713, 0.3694, 0.9841], ["Zr", 0.9892, 0.2078, 0.5274], ["O", 0.6344, 0.1337, 0.4683], ["O", 0.7544, 0.7131, 0.8744], ["O", 0.2845, 0.9392, 0.9575], ["O", 0.4868, 0.786, 0.954], ["O", 0.651, 0.7202, 0.638], ["O", 0.2404, 0.8498, 0.4928], ["O", 0.1911, 0.507, 0.9534], ["O", 0.8963, 0.2697, 0.8438], ["O", 0.7015, 0.0299, 0.9523], ["O", 0.2801, 0.2048, 0.81], ["O", 0.1277, 0.122, 0.5689], ["O", 0.4436, 0.0272, 0.8011], ["Ti", 0.5392, 0.6681, 0.6843], ["O", 0.7739, 0.8395, 0.5871], ["Ti", 0.892, 0.4172, 0.8182], ["O", 0.8773, 0.0917, 0.558], ["O", 0.9661, 0.4868, 0.4966], ["Ti", 0.0801, 0.6507, 0.7793], ["Ti", 0.0044, 0.8951, 0.6917], ["O", 0.7239, 0.4578, 0.8283], ["Zr", 0.5461, 0.8651, 0.7767], ["O", 0.5445, 0.5104, 0.904], ["Ti", 0.9103, 0.4993, 0.553], ["Ti", 0.6059, 0.1176, 0.9113], ["Zr", 0.9316, 0.2802, 0.7136], ["Ti", 0.0978, 0.8825, 0.8268], ["O", 0.6474, 0.6976, 0.7911], ["O", 0.0663, 0.0512, 0.812], ["O", 0.5619, 0.479, 0.5017], ["O", 0.2415, 0.4902, 0.8575], ["Zr", 0.6081, 0.5108, 0.7699], ["O", 0.9729, 0.3535, 0.5769], ["O", 0.3717, 0.3786, 0.4646], ["O", 0.1685, 0.5469, 0.6442], ["O", 0.6872, 0.2894, 0.9016], ["O", 0.2877, 0.3766, 0.738], ["O", 0.9641, 0.2669, 0.9537], ["O", 0.2683, 0.8775, 0.5788], ["Ti", 0.4346, 0.9098, 0.5493], ["Ti", 0.9054, 0.9429, 0.5793], ["O", 0.9949, 0.603, 0.5872], ["O", 0.1304, 0.1168, 0.9834], ["Ti", 0.3688, 0.0811, 0.8499], ["O", 0.0764, 0.5986, 0.7215], ["O", 0.4726, 0.2175, 0.8668], ["Zr", 0.1163, 0.5953, 0.9032], ["O", 0.4857, 0.7588, 0.8707], ["O", 0.4759, 0.5204, 0.8204], ["O", 0.0511, 0.0443, 0.4911], ["O", 0.1217, 0.7097, 0.8408], ["O", 0.4833, 0.2066, 0.6883], ["Ti", 0.1827, 0.9647, 0.5351], ["O", 0.2762, 0.7139, 0.9013], ["Ti", 0.361, 0.8603, 0.9117], ["O", 0.4958, 0.7555, 0.5543], ["O", 0.881, 0.8828, 0.4692], ["Ti", 0.2761, 0.2118, 0.5612]]}, "definitions": "The barrier for holes is the channel's valence edge less the insulator's, and that for electrons is the insulator's conduction edge less the channel's. By our own rule, the glass's valence edge passes over one filled level for every 20 anions, which in oxides usually puts it 0.2 to 0.7 eV under the highest, and with nitrogen can put it further. Its conduction edge passes over up to as many empty levels that are spread over fewer than ten atoms.", "run_times": ["r²SCAN and HSE06 on the channel's crystal in our DFT code (8 atoms): 26 s on 16 vCPUs (Intel Xeon).", "melt, quench and vibrations of the glass with PET-MAD, 6 runs (102 atoms): 2,194 to 2,391 s each on 4 vCPUs (AMD EPYC).", "r²SCAN relaxation of the glass in our DFT code, 6 runs (102 atoms): 197 to 499 s each on 16 vCPUs (AMD EPYC, Intel Xeon).", "levels of the glass in our DFT code, once with HSE06 and twice with dielectric-dependent PBE0, 6 runs (102 atoms): 235 to 351 s each on 16 vCPUs (AMD EPYC, Intel Xeon).", "melt and quench of the insulator on the channel with PET-MAD, 10 runs (218 atoms): 536 to 1,252 s each on 16 vCPUs (AMD EPYC, Intel Xeon).", "r²SCAN relaxation of the stack in our DFT code, 10 runs (218 atoms): 169 to 551 s each on 16 vCPUs (AMD EPYC, Intel Xeon)."]}